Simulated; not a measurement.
{"formula": "CoB", "space_group": "Pnma", "property": "electron–phonon coupling and superconductivity", "method": {"name": "An attempt at harmonic phonons and their coupling to the electrons by linear response in r²SCAN, without spin–orbit coupling, and then at the isotropic Eliashberg equations, with an assumed μ* of 0.13, the conventional value (arXiv:cond-mat/9604124), which we take at the phonons' root mean square energy", "program": "dft"}, "notes": ["The DFT code relaxed the crystal again in r²SCAN, where its volume is the same. Linear response gave its harmonic phonons and their coupling to the electrons, on a mesh that stands for a supercell 12 Å wide. The electrons' smearing of 0.4 eV, with which the phonons were calculated, can hide a weak charge-density wave. For the sums over the Fermi surface, the phonons and their coupling were interpolated onto a much denser mesh."], "caution": "Some of these results are doubtful; see the notes after them.", "values": {"electron_phonon_coupling_lambda": null, "superconducting_temperature_K": null}, "structure": {"cell": {"a": 5.114, "b": 3.044, "c": 3.881}, "sites": [["Co", "4c", 0.1771, 0.25, 0.1275], ["B", "4c", 0.0323, 0.25, 0.6251]], "relaxed_in": "r²SCAN", "starting_structure": "a measured one from the Crystallography Open Database"}, "ground_state": {"method": "r²SCAN", "program": "dft", "energy_above_hull_meV_per_atom": 0, "magnetic_order": "none"}, "notes_on_the_results": {"notes": ["No value is given. It is a semimetal or a poor metal, with a plasma energy of 0.5 eV in r²SCAN, whose few carriers depend too much on the functional and the mesh.", "The run's numbers follow all the same. They may be far off.", "Coupling: λ = 0.04, with 0.05 states per eV per atom at r²SCAN's Fermi level. The density of states is averaged over much less than 0.1 eV, and a mean over that range differs from it. The phonons that couple have a logarithmic mean of 28.7 meV and a root mean square of 39.0 meV, so λ⟨ω²⟩ = 60 meV². That product goes inversely as the mass of the atoms that move, so it weighs light atoms most, and compares the strength of scattering only between crystals of like masses. The highest phonon is 97.7 meV.", "Phonons under 29.7 meV give half of λ. By wavevector, the 3% of the zone that couples most strongly gives half. The three lowest of the 24 branches give 24%. By the atoms that move, Co gives 0.03 and B gives 0.01.", "Transition: the isotropic Eliashberg equations give none down to 0.1 K with an assumed repulsion of μ* = 0.13, or even 0.10.", "The coupling makes the electrons 1 + λ = 1.04 times as heavy, and with that their heat capacity over the temperature is γ = 0.26 mJ/(mol K²) per formula unit. The bands alone give a plasma energy of E = 0.5 eV and a Fermi speed of v = 0.12 × 10⁶ m/s, in the mean over directions. With no isotropic transition, no gap, penetration depth or coherence length is given.", "With an eighth of the points on the mesh for the Fermi surface, λ comes out 8% lower. That is usually mostly the coarser mesh's own error, and no error bar. The density of states on the mesh for the Fermi surface is 8% below the converged one, so λ is probably about as much too low. The figure that is given for the states at the Fermi level is the converged one, and not the mesh's. The phonons' own mesh wasn't refined. At q = (0, 0, 0.5), q = (0, 0.5, 0.5), q = (0.5, 0, 0.5) and q = (0.5, 0.5, 0.5) in the reciprocal axes of the cell that is given, where a distortion would double the primitive cell, the phonons are merely interpolated, so an instability there could be missed.", "The remaining notes are on the crystal's structure and ground state.", "The ground state's bands, in r²SCAN, touch or overlap only slightly, and that functional can close a real gap."], "on_the_method": {"known_error": "In our tests on 39 superconductors it gave 0.3 to 5.5 times the measured transition temperature, and typically 1.3 times, on 20 its λ was typically 1.5 times the value inferred from experiment, and a few metals that hardly superconduct, or don't, got transitions of up to 12 K. Those runs had passed the checks that this one failed."}}, "run_times": {"this_property": ["r²SCAN single point, 2 runs (8 atoms): 5 s (160 k-points) and 10 s (1,386 k-points) on 4 vCPUs (AMD EPYC).", "r²SCAN relaxation (8 atoms, 600 k-points, 5 steps): 7 s on 16 vCPUs (AMD EPYC).", "r²SCAN DFPT electron–phonon coupling with its ground state, Boltzmann resistivity and Eliashberg equations (8 atoms, 648 k-points, 24-point q-mesh, 12,288-point fine k- and q-mesh): 76 min on 60 vCPUs (Intel Xeon).", "Together these used 76 vCPU-hours."]}}